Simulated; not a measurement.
{"formula": "Sr2SnSe4", "space_group": "P2_1/c", "property": "refractive index and optical absorption", "method": {"name": "r²SCAN+rVV10 by independent particles, moved to HSE06's gap, without excitons, local fields, phonons or spin–orbit coupling", "program": "dft", "known_error": "In our tests on 54 crystals with direct gaps over 1.2 eV, it missed the refractive index measured below the gap by 3% on average, while Abbe numbers were about a quarter too high, and absorption near the edge was often only half the measured."}, "notes": ["The onsets share the error of HSE06's gap. In our tests on 150 semiconductors to which it gave 1 to 4 eV, HSE06 missed the measured gap by 0.3 eV on average, and was up to about 1 eV too narrow in ionic ones.", "The remaining notes are on the crystal's structure and ground state.", "The gap in r²SCAN+rVV10 is typically 20 to 30% too narrow, by our tests."], "caution": "Some of these results are doubtful; see the notes after them.", "structure": {"cell": {"a": 8.065, "b": 9.299, "c": 11.871, "beta": 112.27}, "sites": [["Sr", "4e", 0.045, 0.1614, 0.3484], ["Sr", "4e", 0.4204, 0.1342, 0.1696], ["Sn", "4e", 0.2915, 0.6821, 0.9849], ["Se", "4e", 0.0397, 0.6432, 0.4412], ["Se", "4e", 0.2497, 0.6103, 0.7709], ["Se", "4e", 0.2568, 0.0212, 0.6156], ["Se", "4e", 0.4161, 0.1824, 0.9042]], "relaxed_in": "r²SCAN+rVV10", "starting_structure": "a guess, made by putting other elements into another crystal's structure, and relaxing or resizing it with learned potentials"}, "values": {"refractive_index_at_long_wavelengths": 2.5, "electronic_permittivity": 6.23, "refractive_index_at_589_nm": 2.83, "refractive_index_at_589_nm_by_polarisation": {"along a": 2.61, "along b": 2.89, "perpendicular to the ab plane": 2.98}, "birefringence_at_long_wavelengths": 0.17, "birefringence_at_589_nm": 0.374, "abbe_number": null, "onset_of_direct_absorption_at_1_per_μm_eV": 2.18, "onset_above_band_gap_eV": 0.23, "onset_of_direct_absorption_at_10_per_μm_eV": 2.61, "direct_absorption_at_589_nm_per_μm": 0.73, "efficiency_of_an_ideal_solar_cell_0.5_μm_thick_by_direct_absorption_percent": 19.1}, "ground_state": {"method": "r²SCAN+rVV10", "program": "dft", "energy_above_hull_meV_per_atom": 37, "magnetic_order": "none"}, "notes_on_the_results": {"notes": ["Every transition is moved up by 0.44 eV, which makes the least direct gap 1.95 eV, as in HSE06. That is also its band gap.", "The transition across r²SCAN+rVV10's least direct gap, at Γ, is weak: its Kane energy 2|p|²/m is 0.74 eV, as a mean over polarisations. The first transition at that point whose mean Kane energy is 1 eV or more lies 0.26 eV higher.", "Some polarisation reaches 1 per μm at 1.99 eV, and at 2.36 eV all of them do, a spread of 0.37 eV. The first polarisation lies perpendicular to the ab plane and the last along a, 89° apart.", "Up to 9 eV, the mean ε₂, smoothed by 0.1 eV, has a peak of 10 at 5.9 eV.", "Light of 589 nm lies above the direct gap, so the index there is the real part of a complex one, which we haven't tested and which can change fast with the wavelength. The mean index rises by 0.1523 from 656 to 486 nm, for an Abbe number of 12.0, which doesn't count, since the crystal absorbs at or near those wavelengths.", "Sunlight (AM1.5G) offers 15.8 mA/cm² above the band gap of 1.95 eV, of which a film 500 nm thick on a mirror, with no reflection at its front, absorbs 12.6. With only the radiative loss of a perfect absorber with that gap, a film's efficiency would be 19.1%.", "The remaining notes are on the crystal's structure and ground state.", "Another structure of this formula, one built by analogy with a form of Sr₂GeSe₄, in space group Ama2, lies 24 meV per atom below the crystal."]}, "run_times": {"this_property": ["HSE06 single point with band energies (28 atoms, 12 k-points, bands at 6 k-points): 55 s on 32 vCPUs (Intel Xeon).", "r²SCAN+rVV10 single point with independent-particle optics (28 atoms, 24 k-points, 381 bands, k·p interpolation between the k-points): 3.6 min on 16 vCPUs (Intel Xeon).", "r²SCAN+rVV10 single point with independent-particle optics (28 atoms, 24 k-points, 1 k-point for the optics, 92 empty bands): 39 s on 16 vCPUs (AMD EPYC).", "Together these used 97 vCPU-minutes."]}}